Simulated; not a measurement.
{"formula": "SrCd2P2", "space_group": "P-3m1", "property": "band gap under pressure", "method": {"name": "r²SCAN, from cells of slightly less and more volume with the shape and atoms relaxed, at 0 K", "program": "dft", "known_error": "In our tests of r²SCAN on nine mostly stiff crystals without moments, the gap's dE/d ln V was on average 1.0 eV from the measured one and its dE/dP 7 meV per GPa, though a soft crystal's error per GPa can be many times that."}, "notes": ["The remaining notes are on the crystal's structure and ground state.", "The gap in r²SCAN is typically 20 to 30% too narrow, by our tests."], "structure": {"cell": {"a": 4.355, "c": 7.301}, "sites": [["Sr", "1a", 0, 0, 0], ["Cd", "2d", "1/3", "2/3", 0.3652], ["P", "2d", "1/3", "2/3", 0.7457]], "relaxed_in": "r²SCAN", "starting_structure": "a calculated one from the Materials Project"}, "values": {"gap_slope_with_pressure_meV_per_GPa": 62.2, "gap_slope_with_log_volume_eV": -3.67, "least_direct_gap_slope_with_log_volume_eV": -3.67, "hydrostatic_bulk_modulus_GPa": 59.0}, "ground_state": {"method": "r²SCAN", "program": "dft", "energy_above_hull_meV_per_atom": 0, "band_gap_eV": 1.22, "magnetic_order": "none"}, "notes_on_the_results": {"notes": ["With 2% less and more volume (steps of 0.02 in ln V), and the shape and atoms relaxed, the pressure changes by +1.23 and −1.13 GPa, which is a bulk modulus of 59.0 GPa. Each 1% of volume changes a by 0.30% and c by 0.41%.", "The r²SCAN gap changes by +73 meV when squeezed and by −74 meV when stretched, so dE/d ln V is −3.67 eV and dE/dP is 62.2 meV per GPa.", "The gap stays direct, so the least direct gap has nearly the same slope."]}, "run_times": {"this_property": ["r²SCAN relaxation in a fixed cell, 5 runs (5 atoms, 375 k-points): from 8 s (1 step) to 15 s (4 steps) on 4 vCPUs (AMD EPYC), summing to 52 s.", "r²SCAN single point with band energies, 3 runs (5 atoms, bands at 46 k-points): from 7 s (108 k-points) to 8 s (81 k-points) on 4 vCPUs (AMD EPYC), summing to 23 s.", "Together these used 5.0 vCPU-minutes."]}}